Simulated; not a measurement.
{"formula": "Li3AgAt4", "space_group": "I-42m", "property": "spin–orbit splittings at the band edges", "method": {"name": "r²SCAN with spin–orbit coupling", "program": "dft", "known_error": "In our tests on 11 semiconductors with no atom heavier than tellurium, r²SCAN's split-off energies were typically 5% under the measured ones (in Carrier and Wei, arXiv:cond-mat/0403409), while its gaps are usually too narrow, and its spin splittings have had only one test against measurement (Sakano et al., arXiv:1205.3005)."}, "notes": ["The bands, and so the gap, were made self-consistent with spin–orbit coupling, with no atom moved.", "The remaining notes are on the crystal's structure and ground state.", "Nearly all the compounds of At from which the hull is built are copies of like elements' compounds, so a missing competing phase is likelier than usual.", "Spin–orbit coupling, left out unless a result names it, is strong in At. In our r²SCAN tests it raised four astatides' formation energies by 0.2 eV per At atom, lowered KAtF₄'s by as much, and narrowed the astatides' gaps by up to 0.9 eV.", "The gap in r²SCAN+rVV10 is typically 20 to 30% too narrow, by our tests.", "With spin–orbit coupling a gap in r²SCAN+rVV10 is usually too narrow, so it needn't be nearer the real one than the gap without."], "structure": {"cell": {"a": 6.592, "c": 13.171}, "sites": [["Li", "2a", 0, 0, 0], ["Li", "4d", 0, 0.5, 0.25], ["Ag", "2b", 0, 0, 0.5], ["At", "8i", 0.2444, 0.2444, 0.1275]], "relaxed_in": "r²SCAN+rVV10", "starting_structure": "a guess, made by putting other elements into another crystal's structure, with its cell estimated from like compounds, by learned potentials and a fit to DFT's volumes"}, "values": {"r²SCAN_gap_without_the_coupling_eV": 2.86, "r²SCAN_gap_with_the_coupling_eV": 2.08, "valence_top_at": "Γ", "conduction_bottom_at": "Γ", "valence_spin_splitting_meV": 0, "valence_spin_splitting_coefficient_α_eV_Å": "under 0.05", "conduction_spin_splitting_meV": 0, "conduction_spin_splitting_coefficient_α_eV_Å": 0.09}, "ground_state": {"method": "r²SCAN+rVV10", "program": "dft", "energy_above_hull_meV_per_atom": 26, "magnetic_order": "none"}, "notes_on_the_results": {"notes": ["Without the coupling, the valence edge at Γ has three levels within 24 meV. With it, the second pair of levels there lies 5.5 meV lower than the first, and the third 1.33 eV lower. The closest fit to one threefold level has a split-off energy of 1.33 eV. That doesn't count as a value, since without the coupling another level lies 1.27 eV lower, and the coupling here may be strong enough to mingle the two.", "Without the coupling, the conduction edge isn't a threefold level that lies clear of the other bands, so it gets no split-off energy.", "Spins at the valence edge: the band's two branches lie within 1 meV of each other. Near Γ they have no splitting that is linear in k, or one with a coefficient under 0.05 eV Å. The fit gives about 0.008, which is too small to be resolved here.", "Spins at the conduction edge: the band's two branches lie within 1 meV of each other. Near Γ they part by 2αk, with a linear coefficient α of 0.09 eV Å across [0 0 1] and next to nothing along it. The spins turn the opposite way to k as k goes round the point, in Dresselhaus's pattern. Their component along any one axis makes up at most 50% of their squared length, with each direction of k weighted by its splitting squared. Rashba's pattern makes up 0% of the spins' squared length, with the same weights."]}, "run_times": {"this_property": ["r²SCAN single point, 2 runs (8 atoms): 9 s (32 k-points) and 22 s (147 k-points) on 4 vCPUs (Intel Xeon).", "r²SCAN single point with band energies, 4 runs (8 atoms, 32 k-points): from 15 s (bands at 11 k-points) to 39 s (bands at 39 k-points) on 4 vCPUs (Intel Xeon), summing to 1.8 min.", "r²SCAN+SOC single point with band energies (8 atoms, 32 k-points, with a search for the band edges over many further k-points): 2.0 min on 16 vCPUs (Intel Xeon).", "Together these used 41 vCPU-minutes."]}}